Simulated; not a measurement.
{"formula": "Ba2TiOF6", "space_group": "Cc", "property": "point defect", "of": {"defect": "interstitial H"}, "method": {"name": "HSE06 supercell at one k-point, with the atoms held where r²SCAN left them after a search in PBEsol, and corrected for its size", "program": "VASP 6.6.1, with our DFT code for the band gap and the permittivities, and pydefect 0.10.1 for the correction", "known_error": "This sort of defect wasn't checked systematically, but donors' levels deeper than 0.1 eV were 0.3 eV from measured ones on average, and anion vacancies' 0.5 eV."}, "notes": ["Charges from +1 to −1 were calculated, in a supercell of 80 atoms whose images lie 11.4 Å apart. There, at one mean-value k-point, away from Γ, VASP relaxed twelve defect structures with PBEsol, and then, with r²SCAN, the best at each charge that the defect held. A relaxation stops, often at its first step in the second functional, once it is predicted to gain under 4 meV more in the first or 8 meV in the second, and that gain is counted. One that runs out of steps may have up to 50 meV left. The size correction (after Kumagai and Oba) uses a static permittivity of 10.6 to 13.0 by axis.", "Only its likeliest places were calculated, so a lower one may have been missed. Only the nearest neighbours are listed, so longer bonds may be left out.", "In such a compound of Ti, HSE06's gap may be too wide as well as too narrow, and the levels' depths err with it.", "The remaining notes are on the crystal's structure and ground state.", "In a wide-gap oxide of Ti, V, Nb, Ta, Mo or W, the gap in r²SCAN is typically 0 to 15% below the measured edge of absorption, by our tests."], "caution": "Some of these results are doubtful; see the notes after them.", "values": {"host_band_gap_eV": 5.86, "stable_charges": [1, 0], "further_charges_may_be_stable": true, "transition_levels": [{"charges": "+1/0", "above_valence_band_eV": 4.46, "below_conduction_band_eV": 1.41}]}, "structure": {"cell": {"a": 11.411, "b": 9.306, "c": 7.224, "beta": 126.73}, "sites": [["Ba", "4a", 0, 0.1203, 0], ["Ba", "4a", 0.2027, 0.3265, 0.655], ["Ti", "4a", 0.3767, 0.0063, 0.569], ["O", "4a", 0.3723, 0.0632, 0.7934], ["F", "4a", 0.0018, 0.1456, 0.3719], ["F", "4a", 0.0584, 0.4053, 0.1771], ["F", "4a", 0.1872, 0.0863, 0.8903], ["F", "4a", 0.2814, 0.1823, 0.3906], ["F", "4a", 0.3165, 0.4585, 0.0477], ["F", "4a", 0.4769, 0.1687, 0.209]], "relaxed_in": "r²SCAN", "starting_structure": "a measured one from the Crystallography Open Database"}, "ground_state": {"method": "r²SCAN", "program": "our DFT code", "energy_above_hull_meV_per_atom": 7, "magnetic_order": "none"}, "notes_on_the_results": {"notes": ["VASP then ran HSE06 on two of the defect's structures and on the perfect cell, with the atoms held. Those are the states that were stable in r²SCAN or might become so, and the hybrid hasn't tested any other charge. The valence-band top is the perfect cell's highest level, moved by r²SCAN's step from its k-point to the true top, and the gap of 5.9 eV is HSE06's by our DFT code.", "As the Fermi level rises through the gap, the defect's charge goes from +1 to 0. (+1/0) lies 4.46 eV above the valence-band top and 1.41 eV below the conduction-band bottom. No negative state was found to be stable in the gap (but no starting structure put a second electron into the first one's distortion).", "Counting from the valence-band top, the study from r²SCAN's energies, in the same gap, has (+1/0) at 4.00 eV. That study's energy at a charge of 0 isn't plain r²SCAN's, whose self-interaction tends to spread a carrier. The trapped electron's energy is taken from its orbital, as calculated in the same structure without that carrier.", "At a charge of +1, it has 1 O at 1.01 Å. At a charge of 0, with one unpaired electron and 89% of the atoms' spin on one Ti, it has 1 O at 0.99 Å.", "At a charge of 0, HSE06 leaves a force of 0.9 eV/Å, net of any in the perfect cell, on an atom, so that state might gain up to some tenths of an eV by relaxing. With self-interaction taken out, the study in r²SCAN traps an electron 1.86 eV from the conduction-band bottom, at a charge of 0. Methods can differ by half an eV or more on such a carrier, even on one structure."]}, "run_times": {"this_property": ["Our DFT code, r²SCAN single point (20 atoms, 32 k-points): 17 s on 4 vCPUs (AMD EPYC).", "Our DFT code, HSE06 single point with band energies (20 atoms, 18 k-points, bands at 2 k-points): 73 s on 16 vCPUs (AMD EPYC).", "Our DFT code, r²SCAN single point with band energies (20 atoms, 60 k-points, bands at 4 k-points): 47 s on 4 vCPUs (AMD EPYC).", "Our DFT code, r²SCAN DFPT Γ-point phonons, permittivity and Born charges with their ground state (20 atoms, 32 k-points, further k-points of its own for the field's response): 53 s on 16 vCPUs (AMD EPYC).", "pydefect, finite-size charge corrections, 20 runs: 2 to 3 s each on 4 vCPUs (AMD EPYC), summing to 42 s.", "Its runs, timed or not, include those on the perfect crystal, and the semilocal search for the defect's structures."]}}